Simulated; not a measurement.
{"formula": "Mg6Ag5Al", "space_group": "Immm", "property": "electric field gradients and quadrupole couplings", "method": {"name": "r²SCAN", "program": "dft", "known_error": "In our tests on 74 crystals, 83 quadrupole couplings of various elements lay typically 10% from the measured ones, and within 25% four times in five, though small ones can be far off."}, "caution": "Some of these results are doubtful; see the notes after them.", "structure": {"cell": {"a": 4.64, "b": 6.708, "c": 13.995}, "sites": [["Mg", "4g", 0, 0.2418, 0], ["Mg", "8l", 0, 0.2536, 0.3302], ["Ag", "2b", 0, 0.5, 0.5], ["Ag", "4i", 0, 0, 0.1666], ["Ag", "4j", 0.5, 0, 0.3394], ["Al", "2c", 0.5, 0.5, 0]], "relaxed_in": "r²SCAN", "starting_structure": "a calculated one from the Alexandria database"}, "values": {"sites": null}, "ground_state": {"method": "r²SCAN", "program": "dft", "energy_above_hull_meV_per_atom": 24, "magnetic_order": "none"}, "notes_on_the_results": {"notes": ["The gradients are for atoms at rest. Vzz is the tensor's principal value of largest size, in 10²¹ V/m², and η its asymmetry. C_Q is the size of eQVzz/h, for ²⁷Al, which has spin 5/2 and Q = +146.6 mb (Stone, IAEA, INDC(NDS)-0833, 2021). A site's number counts its element's sites in the structure's order. None is given as a value, since a gradient at Al didn't settle.", "The gradient at Al didn't settle, since its Vzz of about −0.14 changes by 0.08 on a coarser mesh of k-points.", "Vzz at other sites: Mg1 −0.18 (with η = 0.81, so of unsure sign), Mg2 +0.20, Ag1 −1.57, Ag2 +0.32, Ag3 +0.43. Vzz at Ag2 and Ag3 is unsure, since it changes much with the k-points.", "At another element's site that isn't called unsure, a coarser mesh of k-points may change the gradient by up to a quarter, or by 0.04 × 10²¹ V/m² where it is small."]}, "run_times": {"this_property": ["r²SCAN single point with electric field gradients, 2 runs (12 atoms): 9 s (432 k-points) and 15 s (960 k-points) on 16 vCPUs (AMD EPYC)."]}}